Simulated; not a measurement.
{"formula": "Mg2AuGaSe4", "space_group": "I-42m", "property": "effective masses", "method": {"name": "r²SCAN+rVV10 without spin–orbit coupling or phonons, as the bare bands' conductivity masses, averaged over each edge's carriers at 300 K", "program": "The DFT code and BoltzTraP2 26.3.1", "known_error": "In our tests against HSE06 with spin–orbit coupling, r²SCAN's mean masses were 8% off for the electrons of 12 semiconductors and 13% off for the holes of nine, which were mostly too light."}, "notes": ["A carrier's mass is the harmonic mean over directions.", "The distance to the next band is the least at one k-point, among the states within 0.1 eV of the edge.", "Spin–orbit coupling on its heavy atoms can change the masses markedly.", "The remaining notes are on the crystal's structure and ground state.", "The gap in r²SCAN+rVV10 is typically 20 to 30% too narrow, by our tests."], "values": {"electron_mass_mₑ": 0.15, "electron_masses_by_direction_mₑ": {"in the ab plane": 0.15, "along c": 0.17}, "electron_density_of_states_mass_mₑ": 0.15, "effective_density_of_conduction_states_at_300_K_per_cm3": 1.4e+18, "conduction_bottom_at": "Γ", "distance_to_the_next_conduction_band_eV": 1.6, "hole_mass_mₑ": 2.3, "hole_masses_by_direction_mₑ": {"in the ab plane": 1.9, "along c": 3.5}, "hole_density_of_states_mass_mₑ": 6.1, "effective_density_of_valence_states_at_300_K_per_cm3": 3.8e+20, "valence_top_at": "Γ", "distance_to_the_next_valence_band_eV": 0.01}, "structure": {"cell": {"a": 5.939, "c": 11.346}, "sites": [["Mg", "4d", 0, 0.5, 0.25], ["Au", "2a", 0, 0, 0], ["Ga", "2b", 0, 0, 0.5], ["Se", "8i", 0.2343, 0.2343, 0.3778]], "relaxed_in": "r²SCAN+rVV10", "starting_structure": "a calculated one from the Alexandria database"}, "ground_state": {"method": "r²SCAN+rVV10", "program": "dft", "energy_above_hull_meV_per_atom": 77, "magnetic_order": "none"}, "run_times": {"this_property": ["r²SCAN+rVV10 single point with band energies (8 atoms, 75 k-points, bands at 30 k-points): 24 s on 4 vCPUs (AMD EPYC).", "r²SCAN+rVV10 single point with band energies, 5 runs (8 atoms, 75 k-points): from 15 s (bands at 179 k-points) to 23 s (bands at 320 k-points) on 16 vCPUs (AMD EPYC), summing to 92 s.", "BoltzTraP2, band interpolation and Boltzmann transport (8 atoms, 4 bands, 652 irreducible k-points): 17 s on 4 vCPUs (AMD EPYC).", "Together these used 27 vCPU-minutes."]}}